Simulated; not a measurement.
{"formula": "CsSrMnCl6", "space_group": "C2", "property": "refractive index and optical absorption", "method": {"name": "r²SCAN+U+rVV10 by independent particles, moved to HSE06's gap, without excitons, local fields, phonons or spin–orbit coupling", "program": "dft", "known_error": "We have no test on magnets, and in our tests on 54 other crystals with direct gaps over 1.2 eV, it missed the refractive index measured below the gap by 3% on average."}, "notes": ["The onsets share the error of HSE06's gap. In our tests on 44 magnetic insulators of 3d metals, HSE06 missed the measured gap, mostly an edge of absorption, by 0.7 eV on average, and was usually too wide.", "Coordinates of k are in the reciprocal axes of the conventional cell.", "The remaining notes are on the crystal's structure and ground state.", "In our tests on five chlorides and bromides, the gap in r²SCAN with a U was up to 1.5 eV too narrow.", "r²SCAN+U+rVV10 can choose the wrong magnetic order, or give one to a crystal that really has none."], "caution": "Some of these results are doubtful; see the notes after them.", "structure": {"cell": {"a": 7.315, "b": 11.084, "c": 7.533, "beta": 94.32}, "sites": [["Cs", "2a", 0, 0, 0], ["Sr", "2b", 0, 0.6809, 0.5], ["Mn", "2b", 0, 0.3162, 0.5], ["Cl", "4c", 0.1537, 0.4627, 0.6702], ["Cl", "4c", 0.1592, 0.1707, 0.6699], ["Cl", "4c", 0.2457, 0.8105, 0.7326]], "relaxed_in": "r²SCAN+U+rVV10 (U = 1.7 eV on Mn)", "starting_structure": "a calculated one from the Alexandria database"}, "values": {"refractive_index_at_long_wavelengths": 1.69, "electronic_permittivity": 2.85, "refractive_index_at_589_nm": 1.79, "refractive_index_at_589_nm_by_polarisation": {"at 39° from a": 1.66, "at 44° from c": 1.85, "along b": 1.87}, "birefringence_at_long_wavelengths": 0.132, "birefringence_at_589_nm": 0.214, "abbe_number": null, "onset_of_direct_absorption_at_1_per_μm_eV": 2.09, "onset_above_band_gap_eV": 0.05, "onset_of_direct_absorption_at_10_per_μm_eV": 2.74, "direct_absorption_at_589_nm_per_μm": 1.4, "efficiency_of_an_ideal_solar_cell_0.5_μm_thick_by_direct_absorption_percent": 10.4}, "ground_state": {"method": "r²SCAN+U+rVV10", "program": "dft", "energy_above_hull_meV_per_atom": 105, "magnetic_order": "ferromagnetic", "kind_of_order_is_decided_in_this_method": false}, "notes_on_the_results": {"notes": ["Every transition is moved up by 1.11 eV, which makes the least direct gap 2.07 eV, as in HSE06. The band gap in HSE06 is 2.04 eV, and without phonons nothing is absorbed between the two.", "The transition across r²SCAN+U+rVV10's least direct gap, at a point near k = (0, 0.62, 0.5), is forbidden or nearly so: its Kane energy 2|p|²/m is under 0.01 eV. The first transition at that point whose mean Kane energy is 1 eV or more lies 2.71 eV higher.", "The polarisations' onsets lie close together: their spread, from where one reaches 1 per μm to where all do, is 0.05 eV.", "Up to 9 eV, the mean ε₂, smoothed by 0.1 eV, has 5 peaks, of which the lowest in energy and the most prominent are 0.92 at 2.8 eV, 1.0 at 3.6 eV, 3.1 at 5.0 eV and 1.9 at 6.2 eV.", "Light of 589 nm lies above the direct gap, so the index there is the real part of a complex one, which we haven't tested and which can change fast with the wavelength. The mean index rises by 0.1235 from 656 to 486 nm, for an Abbe number of 6.4, which doesn't count, since the crystal absorbs at or near those wavelengths.", "Sunlight (AM1.5G) offers 13.7 mA/cm² above the band gap of 2.04 eV, of which a film 500 nm thick on a mirror, with no reflection at its front, absorbs 6.5. With only the radiative loss of a perfect absorber with that gap, a film's efficiency would be 10.4%. That is as uncertain as the absorption near the edge.", "The shift exceeds the gap that it corrects, so the strength of the absorption near the edge is uncertain. Where that absorption is strong, the index is uncertain too, even at long wavelengths. In a magnet one shift for all transitions is crude, and those within an ion's own shell, which colour many such crystals, are missing.", "The remaining notes are on the crystal's structure and ground state.", "The magnetic order is undecided, since the lowest states are too close to rank with confidence."]}, "run_times": {"this_property": ["HSE06 single point with band energies (9 atoms, 24 k-points, bands at 8 k-points, spin-polarised): 64 s on 16 vCPUs (Intel Xeon).", "r²SCAN+U+rVV10 single point with independent-particle optics (9 atoms, 128 k-points, 64-point k-mesh for the optics, 103 bands, k·p interpolation between the k-points, spin-polarised): 48 s on 16 vCPUs (Intel Xeon).", "r²SCAN+U+rVV10 single point with independent-particle optics (9 atoms, 128 k-points, 1 k-point for the optics, 26 empty bands, spin-polarised): 70 s on 16 vCPUs (Intel Xeon).", "Together these used 49 vCPU-minutes."]}}